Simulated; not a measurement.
{"formula": "In3Sn2GeTe6", "space_group": "C2/m", "property": "plasma frequency and Fermi velocity", "method": {"name": "r²SCAN+rVV10", "program": "The DFT code and BoltzTraP2 26.3.1", "known_error": "In our tests on 28 metals, its plasma frequencies missed the measured ones by 13% in the median and were mostly too high, most of all in the magnets Fe and FeSn, at 1.7 and 2.6 times the measured."}, "notes": ["BoltzTraP2 interpolated the bands from 10112 irreducible k-points. The sums over the Fermi surface are at 300 K, without spin–orbit coupling. The plasma frequency is Drude's, unscreened. All electrons are taken to have one mean free path λ, which isn't calculated. Correlations that make electrons heavier are left out."], "values": {"plasma_frequency_eV": 4.41, "rms_fermi_velocity_1e5_m_per_s": 7.33, "resistivity_times_mean_free_path_1e-16_ohm_m2": 19.7, "lowest_plasma_frequency_eV": 4.27, "highest_plasma_frequency_eV": 4.62, "resistivity_times_mean_free_path_along_best_axis_1e-16_ohm_m2": 18.0, "resistivity_times_mean_free_path_along_worst_axis_1e-16_ohm_m2": 21.1}, "structure": {"cell": {"a": 19.123, "b": 4.366, "c": 8.789, "beta": 103.54}, "sites": [["In", "2a", 0, 0, 0], ["In", "4i", 0.3323, 0, 0.6665], ["Sn", "4i", 0.3354, 0, 0.1698], ["Ge", "2c", 0, 0, 0.5], ["Te", "4i", 0.1631, 0, 0.5784], ["Te", "4i", 0.1669, 0, 0.0856], ["Te", "4i", 0.498, 0, 0.7389]], "relaxed_in": "r²SCAN+rVV10", "starting_structure": "a calculated one from the Alexandria database"}, "ground_state": {"method": "r²SCAN+rVV10", "program": "dft", "energy_above_hull_meV_per_atom": 70, "magnetic_order": "none"}, "notes_on_the_results": {"notes": ["The plasma frequency is 4.62 eV at 21° from [10−1], 4.33 along b and 4.27 at 21° from [101], with a root mean square of 4.41. On their own k-mesh, these sums have 0.41 states per eV and atom at the Fermi level.", "The resistivity times λ is 18.0 × 10⁻¹⁶ Ω m² at 24° from [10−1], 20.2 along b and 21.1 at 18° from [101], with a harmonic mean of 19.7."]}, "run_times": {"this_property": ["r²SCAN+rVV10 single point with band energies, 17 runs (12 atoms, 135 k-points): from 16 s (bands at 69 k-points) to 2.8 min (bands at 1,685 k-points) on 16 vCPUs (AMD EPYC), summing to 18 min.", "BoltzTraP2, band interpolation and Boltzmann transport, 4 runs (12 atoms, 4 bands): from 4 s (69 irreducible k-points) to 10 s (1,171 irreducible k-points) on 4 vCPUs, summing to 25 s.", "BoltzTraP2, band interpolation and Boltzmann transport, 2 runs (12 atoms, 4 bands): 28 s (3,554 irreducible k-points) and 5.8 min (10,112 irreducible k-points) on 32 vCPUs (AMD EPYC).", "Together these used 8.1 vCPU-hours."]}}